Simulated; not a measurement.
{"series": "on α-cristobalite SiO₂(101) with 4.9 single silanols per nm²: first a precursor of Sn binds at O–H and loses NMe₂ as HNMe₂; and in this step NH₃ replaces the grafted group's NMe₂ with NH₂, releasing HNMe₂", "what_changes": "the rest of the precursor", "about": "These values are gathered from the members' own records, and the series may have further members that aren't given here. A pair of members is compared in the methods that have both. The methods disagree on it if two put it in opposite orders, each by more than any stated margin, and it's otherwise too close to tell if one is within that margin. Signs are counted likewise. A percentage is null where the mean size is within the margin. Agreement between methods doesn't show that they're right.", "quantities": [{"quantity": "the largest rise on the whole way from the reactants to the products, any desorption included, in eV", "methods_and_checks": ["Plane-wave PAW DFT on slabs in VASP 6.6.1, with no zero-point terms. A learned potential proposed the structures, r²SCAN+rVV10 converged them, and any other method is a single point on those. This sort of step missed our check against measurements. Against 4 measured apparent activation energies, of silanes with silica's OH and of water with Al–CH₃, with zero-point terms added, r²SCAN+rVV10 was off by 0.27 eV on average (31% of their mean size), and too low in 2. On the same structures the error was 0.26 eV (30%) in HSE06-D3(BJ), 0.28 eV (33%) in rev-vdW-DF2, 0.48 eV (56%) in RPBE. Of 5 differences over 0.3 eV between those cases, r²SCAN+rVV10 had the right sign in 3, and was off by 0.45 eV (55%) on average. One reference was measured in supercritical CO₂, and one is our slope through two measured rates. No barrier of a metal precursor, or on a nitride, was checked. As a rough test of energies, one molecule's ligand exchanges in r²SCAN+rVV10 released this share of a whole cycle's measured heat, which includes the film's condensation: 72% for Al₂O₃. These checks, and any counts of repeated searches, are from calculations in our DFT code, another code. On our DFT code's structures for 81 cases, VASP's barriers and energies differed from that code's by a mean 0.016 eV in r²SCAN+rVV10 (1.4% of their mean size), by 0.009 eV or less in HSE06-D3(BJ) and RPBE (under 1%), and by 0.031 eV in rev-vdW-DF2 (3%). In the 38 quickest of 64 cases that were repeated whole, r²SCAN+rVV10's values differed by a median 0.013 eV (1%). But three of those searches ended with another path or site, and had values up to fourfold, or 1.5 eV, apart. RPBE has no dispersion term, so can put a state that dispersion binds, as it does a large adsorbed molecule, far too high. The methods' agreement is therefore also counted without it. A value “on a cluster” is a hybrid's on the slab, corrected to the named method on a cluster that is cut from it, and so isn't independent of that hybrid's."], "members": [{"member": "Sn(iPr)(NMe₂)₃", "note": "Its own record lists a doubt.", "r²SCAN+rVV10": 0.88, "CCSD(T) on a cluster": 0.88, "HSE06-D3(BJ)": 0.83, "rev-vdW-DF2": 0.87, "RPBE": 0.57, "ωB97M-V on a cluster": 0.85}, {"member": "Sn(tBu)(NMe₂)₃", "note": "Its value was withheld."}, {"member": "SnMe(NMe₂)₃", "note": "Its own record lists a doubt.", "r²SCAN+rVV10": 1.02, "CCSD(T) on a cluster": 0.9, "HSE06-D3(BJ)": 0.83, "rev-vdW-DF2": 0.87, "RPBE": 0.89, "ωB97M-V on a cluster": 0.89}], "agreement": {"margin": 0.03, "all methods but CCSD(T) on a cluster and RPBE and ωB97M-V on a cluster": {"on_each_member's_sign": {"agree": 2, "disagree": 0}, "on_each_pair's_order": {"agree": 0, "disagree": 0, "too_close_to_tell": 1}}, "all methods": {"on_each_member's_sign": {"agree": 2, "disagree": 0}, "on_each_pair's_order": {"agree": 0, "disagree": 0, "too_close_to_tell": 1}}, "HSE06-D3(BJ) against r²SCAN+rVV10": {"on_each_member's_sign": {"agree": 2, "disagree": 0}, "on_each_pair's_order": {"agree": 0, "disagree": 0, "too_close_to_tell": 1}, "mean_difference": -0.12, "mean_absolute_difference_as_percent_of_the_mean_size": 12.6, "mean_absolute_difference_in_changes_between_members_as_percent_of_their_mean_size": 100.0}, "rev-vdW-DF2 against r²SCAN+rVV10": {"on_each_member's_sign": {"agree": 2, "disagree": 0}, "on_each_pair's_order": {"agree": 0, "disagree": 0, "too_close_to_tell": 1}, "mean_difference": -0.08, "mean_absolute_difference_as_percent_of_the_mean_size": 8.4, "mean_absolute_difference_in_changes_between_members_as_percent_of_their_mean_size": 100.0}, "CCSD(T) on a cluster against r²SCAN+rVV10": {"on_each_member's_sign": {"agree": 2, "disagree": 0}, "on_each_pair's_order": {"agree": 0, "disagree": 0, "too_close_to_tell": 1}, "mean_difference": -0.06, "mean_absolute_difference_as_percent_of_the_mean_size": 6.3, "mean_absolute_difference_in_changes_between_members_as_percent_of_their_mean_size": 85.7}, "RPBE against r²SCAN+rVV10": {"on_each_member's_sign": {"agree": 2, "disagree": 0}, "on_each_pair's_order": {"agree": 1, "disagree": 0}, "mean_difference": -0.22, "mean_absolute_difference_as_percent_of_the_mean_size": 23.2, "mean_absolute_difference_in_changes_between_members_as_percent_of_their_mean_size": 128.6}, "ωB97M-V on a cluster against r²SCAN+rVV10": {"on_each_member's_sign": {"agree": 2, "disagree": 0}, "on_each_pair's_order": {"agree": 1, "disagree": 0}, "mean_difference": -0.08, "mean_absolute_difference_as_percent_of_the_mean_size": 8.4, "mean_absolute_difference_in_changes_between_members_as_percent_of_their_mean_size": 71.4}}}, {"quantity": "the adsorption energy, in eV", "methods_and_checks": ["Plane-wave PAW DFT on slabs in VASP 6.6.1, with no zero-point terms. A learned potential proposed the structures, r²SCAN+rVV10 converged them, and any other method is a single point on those. This sort of step missed our check against measurements. Against 4 measured apparent activation energies, of silanes with silica's OH and of water with Al–CH₃, with zero-point terms added, r²SCAN+rVV10 was off by 0.27 eV on average (31% of their mean size), and too low in 2. On the same structures the error was 0.26 eV (30%) in HSE06-D3(BJ), 0.28 eV (33%) in rev-vdW-DF2, 0.48 eV (56%) in RPBE. Of 5 differences over 0.3 eV between those cases, r²SCAN+rVV10 had the right sign in 3, and was off by 0.45 eV (55%) on average. One reference was measured in supercritical CO₂, and one is our slope through two measured rates. No barrier of a metal precursor, or on a nitride, was checked. As a rough test of energies, one molecule's ligand exchanges in r²SCAN+rVV10 released this share of a whole cycle's measured heat, which includes the film's condensation: 72% for Al₂O₃. These checks, and any counts of repeated searches, are from calculations in our DFT code, another code. On our DFT code's structures for 81 cases, VASP's barriers and energies differed from that code's by a mean 0.016 eV in r²SCAN+rVV10 (1.4% of their mean size), by 0.009 eV or less in HSE06-D3(BJ) and RPBE (under 1%), and by 0.031 eV in rev-vdW-DF2 (3%). In the 38 quickest of 64 cases that were repeated whole, r²SCAN+rVV10's values differed by a median 0.013 eV (1%). But three of those searches ended with another path or site, and had values up to fourfold, or 1.5 eV, apart. RPBE has no dispersion term, so can put a state that dispersion binds, as it does a large adsorbed molecule, far too high. The methods' agreement is therefore also counted without it. A value “on a cluster” is a hybrid's on the slab, corrected to the named method on a cluster that is cut from it, and so isn't independent of that hybrid's."], "members": [{"member": "Sn(iPr)(NMe₂)₃", "note": "Its own record lists a doubt.", "r²SCAN+rVV10": -0.67, "CCSD(T) on a cluster": -0.67, "HSE06-D3(BJ)": -0.67, "rev-vdW-DF2": -0.63, "RPBE": -0.31, "ωB97M-V on a cluster": -0.67}, {"member": "Sn(tBu)(NMe₂)₃", "note": "Its own record lists a doubt.", "r²SCAN+rVV10": -0.67, "CCSD(T) on a cluster": -0.66, "HSE06-D3(BJ)": -0.67, "rev-vdW-DF2": -0.63, "RPBE": -0.31, "ωB97M-V on a cluster": -0.67}, {"member": "SnMe(NMe₂)₃", "note": "Its own record lists a doubt.", "r²SCAN+rVV10": -0.64, "CCSD(T) on a cluster": -0.64, "HSE06-D3(BJ)": -0.65, "rev-vdW-DF2": -0.62, "RPBE": -0.36, "ωB97M-V on a cluster": -0.64}], "agreement": {"margin": 0.03, "all methods but CCSD(T) on a cluster and RPBE and ωB97M-V on a cluster": {"on_each_member's_sign": {"agree": 3, "disagree": 0}, "on_each_pair's_order": {"agree": 0, "disagree": 0, "too_close_to_tell": 3}}, "all methods": {"on_each_member's_sign": {"agree": 3, "disagree": 0}, "on_each_pair's_order": {"agree": 0, "disagree": 0, "too_close_to_tell": 3}}, "HSE06-D3(BJ) against r²SCAN+rVV10": {"on_each_member's_sign": {"agree": 3, "disagree": 0}, "on_each_pair's_order": {"agree": 0, "disagree": 0, "too_close_to_tell": 3}, "mean_difference": -0.00333, "mean_absolute_difference_as_percent_of_the_mean_size": 0.5, "mean_absolute_difference_in_changes_between_members_as_percent_of_their_mean_size": null}, "rev-vdW-DF2 against r²SCAN+rVV10": {"on_each_member's_sign": {"agree": 3, "disagree": 0}, "on_each_pair's_order": {"agree": 0, "disagree": 0, "too_close_to_tell": 3}, "mean_difference": 0.0333, "mean_absolute_difference_as_percent_of_the_mean_size": 5.1, "mean_absolute_difference_in_changes_between_members_as_percent_of_their_mean_size": null}, "CCSD(T) on a cluster against r²SCAN+rVV10": {"on_each_member's_sign": {"agree": 3, "disagree": 0}, "on_each_pair's_order": {"agree": 0, "disagree": 0, "too_close_to_tell": 3}, "mean_difference": 0.00333, "mean_absolute_difference_as_percent_of_the_mean_size": 0.5, "mean_absolute_difference_in_changes_between_members_as_percent_of_their_mean_size": null}, "RPBE against r²SCAN+rVV10": {"on_each_member's_sign": {"agree": 3, "disagree": 0}, "on_each_pair's_order": {"agree": 0, "disagree": 0, "too_close_to_tell": 3}, "mean_difference": 0.333, "mean_absolute_difference_as_percent_of_the_mean_size": 50.5, "mean_absolute_difference_in_changes_between_members_as_percent_of_their_mean_size": null}, "ωB97M-V on a cluster against r²SCAN+rVV10": {"on_each_member's_sign": {"agree": 3, "disagree": 0}, "on_each_pair's_order": {"agree": 0, "disagree": 0, "too_close_to_tell": 3}, "mean_difference": 0.0, "mean_absolute_difference_as_percent_of_the_mean_size": 0.0, "mean_absolute_difference_in_changes_between_members_as_percent_of_their_mean_size": null}}}, {"quantity": "the reaction energy, in eV", "methods_and_checks": ["Plane-wave PAW DFT on slabs in VASP 6.6.1, with no zero-point terms. A learned potential proposed the structures, r²SCAN+rVV10 converged them, and any other method is a single point on those. This sort of step missed our check against measurements. Against 4 measured apparent activation energies, of silanes with silica's OH and of water with Al–CH₃, with zero-point terms added, r²SCAN+rVV10 was off by 0.27 eV on average (31% of their mean size), and too low in 2. On the same structures the error was 0.26 eV (30%) in HSE06-D3(BJ), 0.28 eV (33%) in rev-vdW-DF2, 0.48 eV (56%) in RPBE. Of 5 differences over 0.3 eV between those cases, r²SCAN+rVV10 had the right sign in 3, and was off by 0.45 eV (55%) on average. One reference was measured in supercritical CO₂, and one is our slope through two measured rates. No barrier of a metal precursor, or on a nitride, was checked. As a rough test of energies, one molecule's ligand exchanges in r²SCAN+rVV10 released this share of a whole cycle's measured heat, which includes the film's condensation: 72% for Al₂O₃. These checks, and any counts of repeated searches, are from calculations in our DFT code, another code. On our DFT code's structures for 81 cases, VASP's barriers and energies differed from that code's by a mean 0.016 eV in r²SCAN+rVV10 (1.4% of their mean size), by 0.009 eV or less in HSE06-D3(BJ) and RPBE (under 1%), and by 0.031 eV in rev-vdW-DF2 (3%). In the 38 quickest of 64 cases that were repeated whole, r²SCAN+rVV10's values differed by a median 0.013 eV (1%). But three of those searches ended with another path or site, and had values up to fourfold, or 1.5 eV, apart. RPBE has no dispersion term, so can put a state that dispersion binds, as it does a large adsorbed molecule, far too high. The methods' agreement is therefore also counted without it. A value “on a cluster” is a hybrid's on the slab, corrected to the named method on a cluster that is cut from it, and so isn't independent of that hybrid's."], "members": [{"member": "Sn(iPr)(NMe₂)₃", "note": "Its own record lists a doubt.", "r²SCAN+rVV10": -0.08, "HSE06-D3(BJ)": -0.11, "rev-vdW-DF2": -0.06, "RPBE": -0.45}, {"member": "Sn(tBu)(NMe₂)₃", "note": "Its own record lists a doubt.", "r²SCAN+rVV10": -0.04, "CCSD(T) on a cluster": 0.01, "HSE06-D3(BJ)": -0.05, "rev-vdW-DF2": 0.02, "RPBE": -0.39, "ωB97M-V on a cluster": -0.02}, {"member": "SnMe(NMe₂)₃", "note": "Its own record lists a doubt.", "r²SCAN+rVV10": -0.08, "HSE06-D3(BJ)": -0.08, "rev-vdW-DF2": -0.04, "RPBE": -0.33}], "agreement": {"margin": 0.03, "all methods but RPBE and CCSD(T) on a cluster and ωB97M-V on a cluster": {"on_each_member's_sign": {"agree": 2, "disagree": 0, "too_close_to_tell": 1}, "on_each_pair's_order": {"agree": 1, "disagree": 0, "too_close_to_tell": 2}}, "all methods": {"on_each_member's_sign": {"agree": 2, "disagree": 0, "too_close_to_tell": 1}, "on_each_pair's_order": {"agree": 1, "disagree": 1, "too_close_to_tell": 1}}, "HSE06-D3(BJ) against r²SCAN+rVV10": {"on_each_member's_sign": {"agree": 3, "disagree": 0}, "on_each_pair's_order": {"agree": 1, "disagree": 0, "too_close_to_tell": 2}, "mean_difference": -0.0133, "mean_absolute_difference_as_percent_of_the_mean_size": 20.0, "mean_absolute_difference_in_changes_between_members_as_percent_of_their_mean_size": null}, "rev-vdW-DF2 against r²SCAN+rVV10": {"on_each_member's_sign": {"agree": 2, "disagree": 0, "too_close_to_tell": 1}, "on_each_pair's_order": {"agree": 2, "disagree": 0, "too_close_to_tell": 1}, "mean_difference": 0.04, "mean_absolute_difference_as_percent_of_the_mean_size": 60.0, "mean_absolute_difference_in_changes_between_members_as_percent_of_their_mean_size": null}, "RPBE against r²SCAN+rVV10": {"on_each_member's_sign": {"agree": 3, "disagree": 0}, "on_each_pair's_order": {"agree": 1, "disagree": 1, "too_close_to_tell": 1}, "mean_difference": -0.323, "mean_absolute_difference_as_percent_of_the_mean_size": 485.0, "mean_absolute_difference_in_changes_between_members_as_percent_of_their_mean_size": null}}}]}